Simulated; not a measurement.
{"title": "Surface group's replacement, on hydroxylated hexagonal La₂O₃(0001), with 10.0 OH per nm²: MeSO₃H replaces a surface OH with O₃SMe, releasing H₂O", "sort": "surface group's replacement", "process": "Steps of this sort occur in a surface's treatment before or during atomic layer deposition. These molecules and this surface are one of many combinations that were calculated for comparison, and need not be a working process.", "equation": "OH* + MeSO₃H → O₃SMe* + H₂O", "notation": "A star marks what is bound to the surface.", "surface": "hydroxylated hexagonal La₂O₃(0001), with 10.0 OH per nm²", "molecules": ["MeSO₃H, methanesulfonic acid", "H₂O, water"], "series": [{"series": "on several surfaces: MeSO₃H replaces a surface OH with O₃SMe, releasing H₂O", "what_changes": "the surface", "here": "hydroxylated hexagonal La₂O₃(0001), with 10.0 OH per nm²"}, {"series": "on hydroxylated hexagonal La₂O₃(0001), with 10.0 OH per nm²: HY replaces a surface OH with Y, releasing H₂O", "what_changes": "the molecule HY", "here": "MeSO₃H"}], "method": {"slab": "The slab was cut from the bulk crystal, with 2 layers of five planes, of which the lowest is held. Water was split on it, at places that were sought with the learned potential PET-MAD and ranked in r²SCAN+rVV10. Its top layer is an oxyhydroxide, with one OH in twelve buried. Its back is bare and relaxed. The cell has r²SCAN+rVV10's own lattice constants. The ending has many forms. This is the lowest that a search found in this cell, and an adsorbate may bring about a lower one. For this record DFT relaxed all but the 45 held atoms of the slab's 108 (La₃₆H₁₂O₆₀), in a periodic cell of 11.79 by 11.79 Å at 120° (1.20 nm²) that is 30 Å high.", "dft": "Plane-wave PAW DFT in our DFT code, with a cutoff of 540 eV (around which the plane waves fade out), the Γ point alone, Gaussian smearing of 0.01 eV and a dipole correction. Each gas is one molecule in a box, at the same cutoff. Structures were converged on r²SCAN+rVV10's own forces, to 0.03 eV/Å unless a doubt says otherwise, by our optimiser, in which a learned potential only chooses the next point. Each energy is then a single point with a search for lower electronic states, magnetic ones included. The values in HSE06-D3(BJ), rev-vdW-DF2, RPBE and ωB97M-V are such single points on r²SCAN+rVV10's structures, and not those methods' own minima or saddles. RPBE has no dispersion term, so can put a state that dispersion binds, as it does a large adsorbed molecule, far too high.", "search": "Paths were searched with the potential PET-MAD (PET-MAD-S 1.6, learned from r²SCAN without spin), with D3(BJ) added. From 4 choices of reacting atoms it relaxed 224 poses with the bonds half made, tried to climb from 37 of them to saddles, and drove the bonds from 20 other starts, and found 18 paths, repeats included. The choices were of these sorts: in place of an OH bonded to two La, with the molecule's hydrogen going straight to the OH; in place of an OH bonded to two La, with the acid's other oxygen binding. A second learned potential made 162 further searches for saddles and relaxed 200 poses of the adsorbed gas. The path that is given began as the second potential's proposal. One of the lowest paths was then tried in DFT. A lower path, or another reaction altogether, may exist. Any barrier between the gas and the path's start wasn't searched for in DFT.", "zero_point_terms": "They are harmonic, from the vibrations of 13 atoms at and around the reacting bonds, with all the others held. Each is for r²SCAN+rVV10's own states, and needn't suit a method whose value is between others."}, "known_errors": ["This sort of step hasn't been checked against measurements. Where 17 of our saddles' energies from the gas were set against experiments, mostly for small molecules on silicon and metals, r²SCAN+rVV10 was off by 0.38 eV on average (70% of their mean size), and too low in 16. On the same structures the error was 0.30 eV (55%) in rev-vdW-DF2, 0.28 eV (51%) in RPBE.", "In 97 random steps of this kind, searched with one potential, a second search with twice the tries found a path more than 0.1 eV lower, or one with no barrier, in 16, where barriers averaged 0.9 eV. Three slower ones hadn't ended, and neither search can find a mechanism that wasn't among its routes.", "On our structures, mostly of non-metals, VASP's single points repeated 133 of r²SCAN+rVV10's barriers to 0.008 eV on average (1% of their mean size), and 159 reaction energies to 0.012 eV (1%). A finer k-mesh moved such values by under 0.01 eV on average (under 1%), and by 0.17 eV at most.", "Energies are electronic ones, extrapolated to no smearing, with no zero-point, thermal or entropy terms and no spin–orbit coupling. They hold for this slab and coverage, and the slab's size wasn't varied for this case."], "doubts": ["Some of these results are doubtful; see the notes after them."], "reacting_bonds": {"site_and_mechanism": "in place of an OH bonded to two La, with the acid's other oxygen binding", "bonds_to_form": ["H117–O101", "La80–O111"], "bonds_to_break": ["O113–H117"], "bonds_free_to_break_or_stay": ["La78–O101", "La80–O101"]}, "outcome": "No barrier was found along this path. DFT followed it downhill to the reacted state. It starts 0.56 eV below the reactants apart, with the gas's nearest atom 2.2 Å from one of the surface's. The path's largest rise is from the path's end to the products apart.", "values": [{"quantity": "barrier from the path's start to its end", "definition": "No saddle was found, in r²SCAN+rVV10. The other methods didn't test that.", "eV": {"r²SCAN+rVV10": 0.0}}, {"quantity": "largest rise", "definition": "Each method's own largest rise from one state to a later one, between the reactants and the products, among the states that it calculated. In r²SCAN+rVV10 it's from the path's end to the products apart.", "eV": {"r²SCAN+rVV10": 0.22, "HSE06-D3(BJ)": 0.18, "rev-vdW-DF2": 0.21, "RPBE": 0.1, "ωB97M-V": 0.06}, "agreement": "The slab's 4 methods with dispersion span 0.16 eV, or 73% of r²SCAN+rVV10's value.", "zero_point_term_to_add_eV": {"r²SCAN+rVV10": -0.11}}, {"quantity": "reaction energy", "definition": "The energy of the products apart less that of the reactants apart. It's negative where the step releases energy. The surface after was relaxed from this path's end, and may not be in its lowest form.", "eV": {"r²SCAN+rVV10": -1.67, "HSE06-D3(BJ)": -1.85, "rev-vdW-DF2": -1.49, "RPBE": -0.95, "ωB97M-V": -1.77}, "agreement": "The slab's 4 methods with dispersion agree on the sign, and span 0.36 eV, or 22% of r²SCAN+rVV10's value. RPBE, without dispersion, has the same sign as r²SCAN+rVV10.", "zero_point_term_to_add_eV": {"r²SCAN+rVV10": -0.04}}, {"quantity": "reaction energy to the lowest product found", "definition": "The same equation's energy, to the lowest product of a separate search over sites and conformers, which a learned potential proposed and DFT relaxed. No path to that product was calculated. This case's series take this value. Its route or site, before it relaxed: in place of an OH bonded to two La, with the molecule's hydrogen going straight to the OH. In it La78 is bonded to O84, O87, O90, O66, O93, O72, O69 and O113; La80 is bonded to O85, O84, O71, O89, O92, O113, O88 and O69; O113 is bonded to S110, La80 and La78.", "eV": {"r²SCAN+rVV10": -1.76, "HSE06-D3(BJ)": -1.93, "rev-vdW-DF2": -1.58, "RPBE": -1.0, "ωB97M-V": -1.84}, "agreement": "The slab's 4 methods with dispersion agree on the sign, and span 0.35 eV, or 20% of r²SCAN+rVV10's value. RPBE, without dispersion, has the same sign as r²SCAN+rVV10."}, {"quantity": "reaction energy before anything leaves", "definition": "The energy of the path's end less that of the reactants apart.", "eV": {"r²SCAN+rVV10": -1.89, "HSE06-D3(BJ)": -2.03, "rev-vdW-DF2": -1.7, "RPBE": -1.05, "ωB97M-V": -1.83}, "agreement": "The slab's 4 methods with dispersion agree on the sign, and span 0.33 eV, or 17% of r²SCAN+rVV10's value. RPBE, without dispersion, has the same sign as r²SCAN+rVV10.", "zero_point_term_to_add_eV": {"r²SCAN+rVV10": 0.07}}, {"quantity": "desorption energy of what leaves", "definition": "The energy of the products apart less that of the path's end. It includes the surface's relaxation afterwards, and no barrier to it was searched for.", "eV": {"r²SCAN+rVV10": 0.22, "HSE06-D3(BJ)": 0.18, "rev-vdW-DF2": 0.21, "RPBE": 0.1, "ωB97M-V": 0.06}, "agreement": "The slab's 4 methods with dispersion agree on the sign, and span 0.16 eV, or 73% of r²SCAN+rVV10's value. RPBE, without dispersion, has the same sign as r²SCAN+rVV10.", "zero_point_term_to_add_eV": {"r²SCAN+rVV10": -0.11}}], "states": {"about": "All of these are r²SCAN+rVV10's, unless a key names another method. An atom's number is its place in the cell, and a bonded neighbour is any atom within about 1.3 times the sum of the covalent radii, which at a saddle can be a mere contact. Energies count from the surface before the step, with any arriving gas far away. Stiff vibrations are the harmonic ones above 1300 cm⁻¹, of the atoms around the reacting bonds alone. A slab's gap and edges are those of the whole thin slab at its k-points, surface states and underside included, so they aren't the material's own. Where a molecule has no bound empty level, its LUMO is a state of its box. The dipole is the whole cell's, and is positive where its positive end is on top.", "in_order": [{"state": "the surface before the step", "is": "a minimum", "lengths_Å": {"La78–O101": 2.5, "La80–O101": 2.48}, "stiff_vibrations_per_cm": [3828], "bonded_neighbours_Å": {"La78": "8 O at 2.44 to 2.71", "La80": "8 O at 2.33 to 2.79", "O101": "H104 0.96, La80 2.48, La78 2.50"}, "bader_charges_e": {"La78": 2.17, "La80": 2.15, "O101": -1.28}, "gap_eV": {"r²SCAN+rVV10": 3.76, "HSE06-D3(BJ)": 4.39}, "band_edges_from_the_vacuum_eV": {"r²SCAN+rVV10": {"highest_filled": -4.61, "lowest_empty": -0.85}, "HSE06-D3(BJ)": {"highest_filled": -5.22, "lowest_empty": -0.83}}, "dipole_e_Å": 0.69}, {"state": "the arriving gas", "is": "a molecule of CH₄SO₃", "lengths_Å": {"O113–H117": 0.97}, "stiff_vibrations_per_cm": [1343, 1415, 1451, 1457, 3065, 3161, 3172, 3765], "bonded_neighbours_Å": {"O111": "S110 1.42", "O113": "H117 0.97, S110 1.61", "H117": "O113 0.97"}, "bader_charges_e": {"O111": -1.37, "O113": -1.24, "H117": 0.62}, "homo_lumo_gap_eV": {"r²SCAN+rVV10": 7.47, "HSE06-D3(BJ)": 8.05}}, {"state": "the path's start", "is": "no minimum, but the point from which DFT's free relaxation began, as the potential's search placed it", "energy_eV": -0.56, "lengths_Å": {"H117–O101": 2.22, "La80–O111": 4.2, "O113–H117": 0.98, "La78–O101": 2.64, "La80–O101": 2.59}}, {"state": "the path's end", "is": "a minimum", "energy_eV": -1.89, "lengths_Å": {"H117–O101": 0.99, "La80–O111": 2.87, "O113–H117": 1.69, "La78–O101": 2.64, "La80–O101": 2.77}, "bonded_neighbours_Å": {"La78": "8 O at 2.43 to 2.64", "La80": "O85 2.24, O84 2.32, O88 2.52, O89 2.63, O92 2.69, O101 2.77, O111 2.87, La62 4.20", "O101": "H117 0.99, H104 0.99, La78 2.64, La80 2.77", "O111": "S110 1.48, La80 2.87", "O113": "S110 1.47", "H117": "O101 0.99"}, "bader_charges_e": {"La78": 2.18, "La80": 2.15, "O101": -1.3, "O111": -1.44, "O113": -1.42, "H117": 0.65}, "gap_eV": {"r²SCAN+rVV10": 4.02, "HSE06-D3(BJ)": 4.69}, "dipole_e_Å": 0.38}, {"state": "the surface after the step", "is": "a minimum", "lengths_Å": {"La80–O111": 2.67}, "stiff_vibrations_per_cm": [1334, 1448, 1454, 3058, 3146, 3158], "bonded_neighbours_Å": {"La78": "8 O at 2.43 to 2.78", "La80": "8 O at 2.30 to 2.86", "O111": "S110 1.49, La80 2.67, La78 2.78", "O113": "S110 1.45"}, "bader_charges_e": {"La78": 2.16, "La80": 2.17, "O111": -1.45, "O113": -1.41}, "gap_eV": {"r²SCAN+rVV10": 3.78, "HSE06-D3(BJ)": 4.36}, "band_edges_from_the_vacuum_eV": {"r²SCAN+rVV10": {"highest_filled": -4.58, "lowest_empty": -0.8}, "HSE06-D3(BJ)": {"highest_filled": -5.18, "lowest_empty": -0.82}}, "dipole_e_Å": 0.69, "other_bonds_since_the_reactants": "La75–O112 and La78–O111 formed"}, {"state": "the leaving gas", "is": "a molecule of H₂O", "lengths_Å": {"H117–O101": 0.96}, "stiff_vibrations_per_cm": [1642, 3811, 3914], "bonded_neighbours_Å": {"O101": "H117 0.96, H104 0.96", "H117": "O101 0.96"}, "bader_charges_e": {"O101": -1.14, "H117": 0.57}, "homo_lumo_gap_eV": {"r²SCAN+rVV10": 7.22, "HSE06-D3(BJ)": 7.97}}]}, "structures": {"about": "Positions in Å of the reacting groups and the atoms that hold them, with the vacuum along +z. The slab is periodic in its plane, so two bonded atoms may be printed a cell apart. The minima and saddles are r²SCAN+rVV10's.", "the path's start": "La78 -0.01 11.00 15.83; La80 -1.92 8.00 16.08; O101 -1.11 9.71 17.85; H104 -1.98 10.11 17.99; C109 0.18 7.66 22.11; S110 -1.41 7.93 21.39; O111 -1.51 7.16 20.18; O112 -2.40 7.80 22.41; O113 -1.33 9.47 21.02; H114 0.94 7.85 21.35; H115 0.21 6.62 22.44; H116 0.29 8.33 22.95; H117 -1.14 9.56 20.07", "the path's end": "La78 0.00 11.03 15.70; La80 -1.85 7.87 16.20; O101 -1.16 10.00 17.83; H104 -2.15 10.05 17.78; C109 -2.37 7.10 21.55; S110 -2.27 8.10 20.09; O111 -2.07 7.15 18.97; O112 -3.53 8.82 19.97; O113 -1.09 8.96 20.27; H114 -1.44 6.54 21.65; H115 -3.22 6.43 21.45; H116 -2.50 7.77 22.40; H117 -0.97 9.67 18.75"}, "notes_on_the_results": {"doubts": ["The old group bridged, but at the path's end O111 has no bond to La78. The new group takes that place only once the old one has gone, as the reaction energy includes."]}, "run_times": ["search for the step's paths with the learned potential PET-MAD and D3(BJ) (117 atoms): 3,016 s on 16 vCPUs (AMD EPYC).", "first guesses at the step's saddles with the learned potential PET-MAD and D3(BJ) (117 atoms): 463 s on 16 vCPUs (AMD EPYC).", "searches for saddles and their ends with a learned potential, and not DFT, 3 runs (117 atoms): 25 to 107 s each on one shared H100.", "turning groups about their bonds, with no energies: 2 s on 4 vCPUs (AMD EPYC).", "relaxations with a learned potential, and not DFT, 2 runs (114 to 117 atoms): 57 to 58 s each on one shared H100.", "checks of the proposed structures with the learned potential PET-MAD and D3(BJ), 2 runs (117 atoms): 42 to 176 s each on 8 vCPUs (AMD EPYC, Intel Xeon).", "r²SCAN+rVV10 relaxation in our DFT code, with the learned potential PET-MAD choosing the steps, 7 runs (108 to 114 atoms): 48 to 217 s each on 16 vCPUs (AMD EPYC).", "r²SCAN+rVV10 single point in our DFT code, with a search for lower electronic states, 9 runs (108 to 117 atoms): 65 to 319 s each on 16 vCPUs (AMD EPYC, Intel Xeon).", "r²SCAN+rVV10 relaxation of a molecule in our DFT code, with the learned potential PET-MAD choosing the steps, 2 runs (3 to 9 atoms): 24 to 27 s each on 8 vCPUs (AMD EPYC).", "r²SCAN+rVV10 single point of a molecule in our DFT code, with a search for lower electronic states, 2 runs (3 to 9 atoms): 27 to 28 s each on 8 vCPUs (AMD EPYC).", "r²SCAN+rVV10 search for saddles and their ends in our DFT code, with the learned potential PET-MAD choosing the steps (117 atoms): 305 s on 16 vCPUs (AMD EPYC).", "search for the lowest product with the learned potential PET-MAD and D3(BJ) (117 atoms): 250 s on 16 vCPUs (AMD EPYC).", "rev-vdW-DF2 single point in our DFT code, with a search for lower electronic states, 2 runs (108 to 114 atoms): 65 to 265 s each on 16 vCPUs (AMD EPYC, Intel Xeon).", "RPBE single point in our DFT code, with a search for lower electronic states, 2 runs (108 to 114 atoms): 46 to 53 s each on 16 vCPUs (AMD EPYC).", "HSE06-D3(BJ) single point in our DFT code, with a search for lower electronic states (114 atoms): 277 s on 16 vCPUs (AMD EPYC).", "ωB97M-V single point in our DFT code, with a search for lower electronic states (114 atoms): 3,595 s on 16 vCPUs (Intel Xeon).", "rev-vdW-DF2 single point of a molecule in our DFT code, with a search for lower electronic states, 2 runs (3 to 9 atoms): 15 to 20 s each on 8 vCPUs (AMD EPYC, Intel Xeon).", "RPBE single point of a molecule in our DFT code, with a search for lower electronic states, 2 runs (3 to 9 atoms): 9 to 13 s each on 8 vCPUs (AMD EPYC, Intel Xeon).", "HSE06-D3(BJ) single point of a molecule in our DFT code, with a search for lower electronic states, 2 runs (3 to 9 atoms): 21 to 35 s each on 8 vCPUs (AMD EPYC, Intel Xeon).", "ωB97M-V single point of a molecule in our DFT code, with a search for lower electronic states, 2 runs (3 to 9 atoms): 55 to 83 s each on 8 vCPUs (AMD EPYC, Intel Xeon).", "HSE06-D3(BJ) single point in our DFT code, with a search for lower electronic states (108 atoms): 20 s on one H200.", "ωB97M-V single point in our DFT code, with a search for lower electronic states (108 atoms): 35 s on one H200.", "rev-vdW-DF2 single points on 2 structures in our DFT code, with a search for lower electronic states (117 atoms): 176 s on 16 vCPUs (Intel Xeon).", "RPBE single points on 2 structures in our DFT code, with a search for lower electronic states (117 atoms): 130 s on 16 vCPUs (Intel Xeon).", "HSE06-D3(BJ) single points on 2 structures in our DFT code, with a search for lower electronic states (117 atoms): 625 s on 16 vCPUs (AMD EPYC).", "ωB97M-V single points on 2 structures in our DFT code, with a search for lower electronic states (117 atoms): 8,492 s on 16 vCPUs (Intel Xeon).", "r²SCAN+rVV10 force constants by finite differences in our DFT code, 3 runs (108 to 117 atoms): 520 to 4,303 s each on 16 vCPUs (AMD EPYC, Intel Xeon).", "r²SCAN+rVV10 force constants by finite differences in our DFT code, 2 runs (3 to 9 atoms): 99 to 185 s each on 8 vCPUs (AMD EPYC, Intel Xeon)."]}